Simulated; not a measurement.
{"formula": "Sc2CoPdC", "space_group": "P4/mmm", "property": "magnetic moments under pressure", "method": {"name": "r²SCAN, from cells of slightly less and more volume with the shape and atoms relaxed, at 0 K", "program": "dft", "known_error": "In our tests of r²SCAN on three strongly magnetic metals, the net moment's fall with pressure was within 12% of the measured one in two of them, but three times too small in YFe₂, and in 29 crystals whose d ln m/d ln V was 1 or more, another meta-GGA found no magnetic order in half, and typically differed by a factor of two in the rest."}, "notes": ["The remaining notes are on the crystal's structure and ground state.", "r²SCAN puts the magnetic metals Cr, Fe and Co too low in energy beside many of their compounds, so one that has been made can seem unstable, most of all where that element is among its competing phases.", "r²SCAN can give a metal moments that are too large, or that the real one lacks, and can choose the wrong order."], "values": {"log_moment_slope_with_log_volume": 2.72, "hydrostatic_bulk_modulus_GPa": 135}, "structure": {"cell": {"a": 4.576, "c": 3.565}, "sites": [["Sc", "2e", 0, 0.5, 0.5], ["Co", "1a", 0, 0, 0], ["Pd", "1c", 0.5, 0.5, 0], ["C", "1b", 0, 0, 0.5]], "relaxed_in": "r²SCAN", "starting_structure": "a calculated one from the Alexandria database"}, "ground_state": {"method": "r²SCAN", "program": "dft", "energy_above_hull_meV_per_atom": 26, "magnetic_order": "antiferromagnetic"}, "notes_on_the_results": {"notes": ["With 2% less and more volume (steps of 0.02 in ln V), and the shape and atoms relaxed, in the same magnetic order, the pressure changes by +2.81 and −2.59 GPa, which is a bulk modulus of 135 GPa. Each 1% of volume changes a by 0.37% and c by 0.25%.", "The integral of the spin density's size, which is 0.29 μB per atom, changes by −5.61% when squeezed and by +5.27% when stretched, so d ln m/d ln V is 2.72."]}, "run_times": {"this_property": ["r²SCAN relaxation in a fixed cell, 5 runs (10 atoms, 576 k-points, spin-polarised, 1 step): 10 to 27 s each on 16 vCPUs, summing to 95 s."]}}